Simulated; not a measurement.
{"formula": "Mg2Rh2AgZn5", "space_group": "P4/mbm", "property": "plasma frequency and Fermi velocity", "method": {"name": "r²SCAN", "program": "The DFT code and BoltzTraP2 26.3.1", "known_error": "In our tests on 28 metals, its plasma frequencies missed the measured ones by 13% in the median and were mostly too high, most of all in the magnets Fe and FeSn, at 1.7 and 2.6 times the measured."}, "notes": ["BoltzTraP2 interpolated the bands from 462 irreducible k-points. The sums over the Fermi surface are at 300 K, without spin–orbit coupling. The plasma frequency is Drude's, unscreened. All electrons are taken to have one mean free path λ, which isn't calculated. Correlations that make electrons heavier are left out."], "values": {"plasma_frequency_eV": 3.82, "rms_fermi_velocity_1e5_m_per_s": 5.51, "resistivity_times_mean_free_path_1e-16_ohm_m2": 21.6, "lowest_plasma_frequency_eV": 3.23, "highest_plasma_frequency_eV": 4.78, "resistivity_times_mean_free_path_along_best_axis_1e-16_ohm_m2": 14.8, "resistivity_times_mean_free_path_along_worst_axis_1e-16_ohm_m2": 27.9}, "structure": {"cell": {"a": 8.925, "c": 3.978}, "sites": [["Mg", "4g", 0.1704, 0.6704, 0], ["Rh", "4g", 0.3761, 0.8761, 0], ["Ag", "2a", 0, 0, 0], ["Zn", "2c", 0, 0.5, 0.5], ["Zn", "8j", 0.0742, 0.2029, 0.5]], "relaxed_in": "r²SCAN", "starting_structure": "a calculated one from the Alexandria database"}, "ground_state": {"method": "r²SCAN", "program": "dft", "energy_above_hull_meV_per_atom": 82, "magnetic_order": "none"}, "notes_on_the_results": {"notes": ["The plasma frequency is 3.23 eV in the ab plane and 4.78 along c, with a root mean square of 3.82. On their own k-mesh, these sums have 0.29 states per eV and atom at the Fermi level.", "The resistivity times λ is 27.9 × 10⁻¹⁶ Ω m² in the ab plane and 14.8 along c, with a harmonic mean of 21.6."]}, "run_times": {"this_property": ["r²SCAN single point with band energies, 7 runs (20 atoms, 160 k-points): from 14 s (bands at 36 k-points) to 62 s (bands at 462 k-points) on 16 vCPUs (Intel Xeon), summing to 5.1 min.", "BoltzTraP2, band interpolation and Boltzmann transport, 4 runs (20 atoms, 9 bands): from 4 s (190 irreducible k-points) to 7 s (462 irreducible k-points) on 4 vCPUs (AMD EPYC), summing to 21 s.", "Together these used 84 vCPU-minutes."]}}